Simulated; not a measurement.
{"formula": "CsAlBP2O8(OH)", "space_group": "P2_1/c", "property": "lattice thermal conductivity", "of": {"temperature_K": 300}, "method": {"name": "the phonons' Boltzmann equation with three-phonon, four-phonon and isotope scattering, and wave-like tunnelling between branches, on forces from r²SCAN", "program": "The DFT code, phono3py 4.13 and FourPhonon 1.3, with our own scripts for the force constants", "known_error": "In our tests near 300 K, some in PBEsol, crystals that were too anharmonic for this method or had imaginary modes came out at 0.3 to 4 times the measured value."}, "notes": ["Wavevectors q are in the reciprocal axes of the conventional cell.", "The remaining notes are on the crystal's structure and ground state.", "The gap in r²SCAN is typically 20 to 30% too narrow, by our tests."], "caution": "Some of these results are doubtful; see the notes after them.", "values": {"conductivity_W_per_m_K": null}, "structure": {"cell": {"a": 9.284, "b": 8.726, "c": 9.499, "beta": 104.72}, "sites": [["Cs", "4e", 0.1946, 0.382, 0.0569], ["Al", "4e", 0.1969, 0.6537, 0.4288], ["H", "4e", 0.3938, 0.0504, 0.0027], ["B", "4e", 0.343, 0.0336, 0.2021], ["P", "4e", 0.0707, 0.5727, 0.7012], ["P", "4e", 0.411, 0.7275, 0.2193], ["O", "4e", 0.0744, 0.5116, 0.3079], ["O", "4e", 0.0763, 0.654, 0.561], ["O", "4e", 0.0956, 0.6809, 0.831], ["O", "4e", 0.1999, 0.05, 0.2366], ["O", "4e", 0.3101, 0.0242, 0.0405], ["O", "4e", 0.3368, 0.6328, 0.315], ["O", "4e", 0.3345, 0.7173, 0.059], ["O", "4e", 0.4248, 0.1731, 0.2559], ["O", "4e", 0.4281, 0.6016, 0.7697]], "relaxed_in": "r²SCAN", "starting_structure": "a measured one from the Crystallography Open Database"}, "ground_state": {"method": "r²SCAN", "program": "dft", "energy_above_hull_meV_per_atom": 0, "magnetic_order": "none"}, "notes_on_the_results": {"notes": ["The conductivity isn't settled, since the calculation gives its phonons a mean width of 13.1% of their frequencies, which is too wide for the method, whose limit is 8%. That width may be the method's error, since the crystal has stiff bonds, with phonons up to 3804 cm⁻¹, and where such bonds swing, as in a molecular ion, this method can overstate four-phonon scattering. Without four-phonon scattering, whose calculated rates are unsure once they are so high, the mean width would be 1.5%. The fitted force constants give no imaginary phonon.", "The solution itself came to 1.86 W/(m K), as a mean over directions. That and the figures below may be far off, and count as no values. In our tests, crystals that were too anharmonic mostly came out at 0.4 to 0.9 times their measured conductivities, but CuI at 4 times. The force constants were fitted to the forces in 70 randomly displaced supercells, with Born charges found by perturbation theory with r²SCAN.", "By direction, the solution came to 2.03 W/(m K) along a, 1.97 along b and 1.55 along c. These values by direction aren't settled, since the mesh of phonons is too coarse for them.", "The heat capacity is 1.97 MJ/(m³ K). In displacements as large as classical thermal motion's, the cubic forces are 13% of the harmonic ones. The strongest bonds set that figure, which says little of a loosely held atom. Over all the modes, most of which carry little heat, the phonons' widths are on average 13.1% of their frequencies, and would be 1.5% without four-phonon scattering. Four-phonon collisions make 39% of the scattering of those that carry the heat.", "Half of the heat is carried by phonons below 48 cm⁻¹, and nine tenths below 183, in a spectrum that reaches 3804 and whose widest gap runs from 1247 to 3801. Half is carried by free paths of over 11 nm, in modes that hold 0.83% of the heat capacity. Half is carried by phonons that are faster than 2.2 km/s, and half by those that live longer than 6.2 ps. These medians follow whichever modes still carry the heat, so more scattering can raise them.", "By frequency, in steps of 25 cm⁻¹ from zero, the shares of the heat are 5, 47, 7, 12, 8, 5, 5, 5, 2 and 1%, with 4% above 250. By branch, counted from the lowest at each wavevector, the first 6 carry 23, 23, 8, 1, 1 and 0%, and the other 174 together 44%.", "These are the 8 modes with the largest shares of the heat on this mesh of 45 wavevectors, each with its number of equivalent wavevectors, its frequency, speed and lifetime, and their joint share: branch 2 at q = (0, 1/5, 0), ×2, 34 cm⁻¹, 3.7 km/s, 26 ps, 8.9%; branch 3 at q = (0, 1/5, 0), ×2, 35 cm⁻¹, 4.3 km/s, 16 ps, 7.5%; branch 1 at q = (0, 1/5, 0), ×2, 22 cm⁻¹, 2.9 km/s, 26 ps, 5.4%; branch 2 at q = (1/3, 1/5, 0), ×4, 44 cm⁻¹, 2.5 km/s, 7.0 ps, 3.6%; branch 2 at q = (0, 0, 1/3), ×2, 38 cm⁻¹, 2.5 km/s, 11 ps, 3.5%; branch 1 at q = (1/3, 1/5, 0), ×4, 41 cm⁻¹, 2.1 km/s, 9.1 ps, 3.3%; branch 1 at q = (1/3, 0, 0), ×2, 36 cm⁻¹, 2.1 km/s, 14 ps, 3.2%; branch 1 at q = (0, 0, 1/3), ×2, 38 cm⁻¹, 2.8 km/s, 7.0 ps, 2.6%. The modes nearest Γ also stand for the longer waves that the mesh misses, so their shares, and those of the lowest frequencies, depend on the mesh. The four-phonon rates are sampled at random, so the lifetime and share of a mode that is scattered mostly that way can be far off.", "It would be 52% higher without four-phonon scattering, the same with one isotope of each element, and the same by relaxation times. Tunnelling between modes gives 41% of it, or 0.77 W/(m K), which is left out of the shares of the heat above. Our own correction for the longest sound waves, which phono3py's mesh samples poorly, gives 8% of the conductivity. In grains of 100 nm, whose walls scatter every phonon, it is 1.67 W/(m K), or 90% as much. That includes 0.77 W/(m K) of tunnelling, which was calculated again with the walls' scattering added to the modes' widths. Of the heat in those grains, tunnelling aside, half is carried below 70 cm⁻¹ and nine tenths below 191, and the lowest three branches carry 46%. Tunnelling isn't calculated again for the mean values without four-phonon scattering and with one isotope of each element, but is held at 0.77 W/(m K).", "By the fitted force constants, the lowest optical mode at Γ is 58 cm⁻¹, moving the atoms mostly along a, with 98% of its kinetic energy on Cs; and the lowest mode of the waves that double the cell, at q = (1/2, 0, 0), is 43 cm⁻¹, moving the atoms mostly along c, with 58% of its kinetic energy on Cs and 28% on O. A mode can be low because its atoms are heavy, so these shares needn't show which atom is held most loosely.", "At 300 K its phonons are strongly damped. Heat then also shifts their frequencies, which is left out, and can change the value by a third or more. The widths and the four-phonon share may be too high, and the conductivity too low, since the crystal has stiff bonds, with phonons up to 3804 cm⁻¹, and where such bonds swing, as in a molecular ion, this method can overstate four-phonon scattering. Hydrogen's zero-point motion is large, and its effect on the force constants is left out. In our test, r²SCAN gave LiH 1.5 times its measured conductivity, and NaH 3 times a pressed pellet's.", "A separate calculation of its harmonic spectrum, by frozen waves, found no imaginary mode at its own wavevectors."]}, "run_times": {"this_property": ["Drawing of randomly displaced supercells: 9 s on 4 vCPUs (AMD EPYC).", "r²SCAN single point, 74 runs: from 13 s (180 atoms, 2 k-points) to 2.4 min (300 atoms, 4 k-points) on 16 vCPUs, summing to 59 min.", "r²SCAN DFPT permittivity and Born charges with their ground state (60 atoms, 18 k-points, further k-points of its own for the field's response): 40 s on 16 vCPUs (Intel Xeon).", "phono3py and FourPhonon, phonon Boltzmann transport with three-phonon scattering and randomly sampled four-phonon processes, after a fit of force constants to given forces (60 atoms, 45 three-phonon q-points): 26 min on 32 vCPUs (AMD EPYC).", "Together these used 30 vCPU-hours."]}}